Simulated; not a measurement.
{"formula": "Li2HfS3", "space_group": "C2/m", "property": "effective masses", "method": {"name": "r²SCAN without spin–orbit coupling or phonons, as the bare bands' conductivity masses, averaged over each edge's carriers at 300 K", "program": "The DFT code and BoltzTraP2 26.3.1", "known_error": "In our tests against HSE06 with spin–orbit coupling, r²SCAN's mean masses were 8% off for the electrons of 12 semiconductors and 13% off for the holes of nine, which were mostly too light."}, "notes": ["A carrier's mass is the harmonic mean over directions.", "The distance to the next band is the least at one k-point, among the states within 0.1 eV of the edge.", "Coordinates of k are in the reciprocal axes of the conventional cell.", "The remaining notes are on the crystal's structure and ground state.", "The gap in r²SCAN is typically 20 to 30% too narrow, by our tests."], "structure": {"cell": {"a": 6.381, "b": 11.044, "c": 6.425, "beta": 109.45}, "sites": [["Li", "2a", 0, 0, 0], ["Li", "2d", 0, 0.5, 0.5], ["Li", "4g", 0, 0.334, 0], ["Hf", "4h", 0, 0.167, 0.5], ["S", "4i", 0.2329, 0, 0.7422], ["S", "8j", 0.2464, 0.1734, 0.2605]], "relaxed_in": "r²SCAN", "starting_structure": "a calculated one, made by putting other elements into a structure from the Materials Project or the Crystallography Open Database and relaxing it with the learned potential PET-OMat"}, "values": {"electron_mass_mₑ": 0.58, "electron_masses_by_direction_mₑ": {"along b": 0.42, "at 5° from [101]": 0.47, "at 5° from [10−1]": 1.5}, "electron_density_of_states_mass_mₑ": 0.68, "effective_density_of_conduction_states_at_300_K_per_cm3": 1.4e+19, "conduction_bottom_at": "zone-boundary point k = (0, 1, 0)", "distance_to_the_next_conduction_band_eV": 0.57, "hole_mass_mₑ": 0.88, "hole_masses_by_direction_mₑ": {"along b": 0.77, "along a": 0.8, "normal to the ab plane": 1.1}, "hole_density_of_states_mass_mₑ": 2.1, "effective_density_of_valence_states_at_300_K_per_cm3": 7.5e+19, "valence_top_at": "Γ", "distance_to_the_next_valence_band_eV": 0.0}, "ground_state": {"method": "r²SCAN", "program": "dft", "energy_above_hull_meV_per_atom": 0, "magnetic_order": "none"}, "run_times": {"this_property": ["r²SCAN single point with band energies, 5 runs (12 atoms, 36 k-points): from 8 s (bands at 84 k-points) to 16 s (bands at 261 k-points) on 16 vCPUs, summing to 53 s.", "BoltzTraP2, band interpolation and Boltzmann transport (12 atoms, 5 bands, 610 irreducible k-points): 7 s on 4 vCPUs (Intel Xeon).", "Together these used 15 vCPU-minutes."]}}